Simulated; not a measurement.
{"formula": "K4CuSi2O7", "space_group": "P-1", "property": "magnetic ground state among collinear orders", "method": {"name": "r²SCAN", "program": "dft", "known_error": "On insulators without a U in our tests, it told rightly whether a magnet has a net moment or is an antiferromagnet in 124 of 135, missed measured ordered moments by 0.4 μB on average, and gave an order to 9 of 22 that really have none. Its competing phases and elements may have used any of our builds. Put on one zero, their energies agreed within 0.13 meV per atom in nine of ten, but about one magnetic run in fifty ended in another state."}, "notes": ["The moments are spins alone, and a site's is that within a sphere whose radius is about 0.4 of its atom's shortest bond.", "A label such as O2 counts that element's sites, in the structure's order."], "caution": "Some of these results are doubtful; see the notes after them.", "structure": {"cell": {"a": 6.049, "b": 6.796, "c": 6.867, "alpha": 113.89, "beta": 99.69, "gamma": 106.63}, "sites": [["K", "2i", 0.1864, 0.4298, 0.7847], ["K", "2i", 0.4307, 0.9532, 0.7199], ["Cu", "1a", 0, 0, 0], ["Si", "2i", 0.2787, 0.4263, 0.2745], ["O", "1h", 0.5, 0.5, 0.5], ["O", "2i", 0.0179, 0.2638, 0.2736], ["O", "2i", 0.2867, 0.6576, 0.2628], ["O", "2i", 0.3174, 0.2325, 0.0569]], "relaxed_in": "r²SCAN", "starting_structure": "a calculated one from the Open Quantum Materials Database"}, "values": {"magnetic_order": "antiferromagnetic", "kind_of_order_is_decided_in_this_method": true, "net_moment_μB_per_formula_unit": 0.0, "site_moments_μB": {"Cu": [0.62, -0.62], "O2": [0.08, -0.08], "O4": [0.08, -0.08]}, "list_of_orders": [{"order": "the ground state's order (spins opposed in none of the Cu–Cu pairs at 6.05 Å, none at 6.80 Å and all at 6.87 Å)", "energy_meV_per_magnetic_atom": -1.3}, {"order": "spins opposed in none of the Cu–Cu pairs at 6.05 Å, all at 6.80 Å and none at 6.87 Å", "energy_meV_per_magnetic_atom": -1.3}, {"order": "spins opposed in all of the Cu–Cu pairs at 6.05 Å, all at 6.80 Å and none at 6.87 Å", "energy_meV_per_magnetic_atom": -1.1}, {"order": "spins opposed in all of the Cu–Cu pairs at 6.05 Å, none at 6.80 Å and all at 6.87 Å", "energy_meV_per_magnetic_atom": -1.1}, {"order": "parallel spins", "energy_meV_per_magnetic_atom": 0}]}, "ground_state": {"method": "r²SCAN", "program": "dft", "energy_above_hull_meV_per_atom": 13}, "notes_on_the_results": {"notes": ["By their coarse meshes of k-points, the list's energies can be several meV off.", "Spins are parallel out to 6.80 Å, and opposed in all of the Cu–Cu pairs at 6.87 Å and in all at 7.39 Å. The spins form alternating (001) layers, 5.9 Å apart. With its spins parallel, the net moment is 1.00 μB per formula unit, which counts the spin outside the spheres too.", "This is the lowest state found from nine collinear starts. The list's distances and energies, per Cu, are from rougher runs with fewer k-points, on the structure relaxed from parallel spins. With the full k-points, and relaxed only where that promised a gain, this state lies 1.3 meV per Cu below parallel spins. Relaxing this order promised next to no gain, so its structure is the one to which the parallel start relaxed. The list leaves out further states, from −0.2 up.", "Without a U, the gap in r²SCAN of a compound with moments on an open d shell can be several times too narrow."]}}